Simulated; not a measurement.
{"formula": "Ba2Ag2AsP", "space_group": "P-6m2", "property": "spin–orbit splittings at the band edges", "method": {"name": "r²SCAN with spin–orbit coupling", "program": "dft", "known_error": "In our tests on 11 semiconductors with no atom heavier than tellurium, r²SCAN's split-off energies were typically 5% under the measured ones (in Carrier and Wei, arXiv:cond-mat/0403409), while its gaps are usually too narrow, and its spin splittings have had only one test against measurement (Sakano et al., arXiv:1205.3005)."}, "notes": ["The bands, and so the gap, were made self-consistent with spin–orbit coupling, with no atom moved."], "caution": "The crystal's structure or ground state is in some doubt; see the notes after the results.", "structure": {"cell": {"a": 4.548, "c": 8.881}, "sites": [["Ba", "2g", 0, 0, 0.2468], ["Ag", "1c", "1/3", "2/3", 0], ["Ag", "1f", "2/3", "1/3", 0.5], ["As", "1d", "1/3", "2/3", 0.5], ["P", "1e", "2/3", "1/3", 0]], "relaxed_in": "r²SCAN+rVV10", "starting_structure": "a calculated one from the Open Quantum Materials Database"}, "values": {"r²SCAN_gap_without_the_coupling_eV": 0.48, "r²SCAN_gap_with_the_coupling_eV": 0.44, "valence_top_at": "Γ", "conduction_bottom_at": "M", "valence_spin_splitting_meV": 0, "valence_spin_splitting_coefficient_α_eV_Å": "under 0.05", "conduction_spin_splitting_meV": 0, "conduction_spin_splitting_coefficient_α_eV_Å": "under 0.05"}, "ground_state": {"method": "r²SCAN+rVV10", "program": "dft", "energy_above_hull_meV_per_atom": 4, "magnetic_order": "none"}, "notes_on_the_results": {"notes": ["Without the coupling, neither edge is a threefold level that lies clear of the other bands, so no split-off energy is given.", "Spins at the valence edge: the band's two branches lie within 1 meV of each other. Near Γ they have no splitting that is linear in k, or one with a coefficient under 0.05 eV Å.", "Spins at the conduction edge: the band's two branches lie within 1 meV of each other. Near M they have no splitting that is linear in k, or one with a coefficient under 0.05 eV Å. The fit gives about 0.040, which is too small to be resolved here.", "The remaining notes are on the crystal's structure and ground state.", "In r²SCAN+rVV10, a gap as narrow as this crystal's is often half the real one, or less."]}, "run_times": {"this_property": ["r²SCAN single point, 2 runs (6 atoms): 5 s (75 k-points) and 9 s (320 k-points) on 4 vCPUs (AMD EPYC).", "r²SCAN single point with band energies, 2 runs (6 atoms, 196 k-points): 13 s (bands at 8 k-points) and 26 s (bands at 76 k-points) on 4 vCPUs (AMD EPYC).", "r²SCAN+SOC single point with band energies (6 atoms, 108 k-points, with a search for the band edges over many further k-points): 17 s on 16 vCPUs (AMD EPYC).", "Together these used 8.1 vCPU-minutes."]}}